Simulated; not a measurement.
{"formula": "C7H7ClN2O3", "space_group": "C2/c", "property": "effective masses", "method": {"name": "r²SCAN+rVV10 without spin–orbit coupling or phonons, as the bare bands' conductivity masses, averaged over each edge's carriers at 300 K", "program": "The DFT code and BoltzTraP2 26.3.1"}, "notes": ["A carrier's mass is the harmonic mean over directions.", "The distance to the next band is the least at one k-point, among the states within 0.1 eV of the edge.", "A density-of-states mass gives the effective density of states at 300 K, and can lie under the conductivity mass where a band isn't parabolic.", "Values are capped at 50 mₑ. A heavier mass is only rough, and the interpolation's noise can make it far too light.", "Coordinates of k are in the reciprocal axes of the conventional cell.", "The remaining notes are on the crystal's structure and ground state.", "In a crystal of molecules, the gap in r²SCAN+rVV10 was typically 35 to 45% narrower than by G₀W₀ in our tests."], "caution": "Some of these results are doubtful; see the notes after them.", "structure": {"cell": {"a": 25.11, "b": 4.912, "c": 14.545, "beta": 110.14}, "sites": [["C", "8f", 0.0708, 0.0586, 0.062], ["C", "8f", 0.0736, 0.2709, 0.9056], ["C", "8f", 0.0914, 0.1309, 0.6374], ["C", "8f", 0.091, 0.064, 0.9847], ["C", "8f", 0.1329, 0.3176, 0.6369], ["C", "8f", 0.1323, 0.1301, 0.486], ["C", "8f", 0.154, 0.3213, 0.5605], ["H", "8f", 0.0194, 0.4504, 0.3487], ["H", "8f", 0.0391, 0.2063, 0.0637], ["H", "8f", 0.0747, 0.1308, 0.6968], ["H", "8f", 0.1494, 0.4632, 0.6957], ["H", "8f", 0.1857, 0.4666, 0.5562], ["H", "8f", 0.2434, 0.0314, 0.2345], ["H", "8f", 0.2441, 0.1992, 0.144], ["O", "8f", 0.0289, 0.4126, 0.9043], ["O", "8f", 0.1008, 0.3056, 0.8515], ["O", "8f", 0.2345, 0.211, 0.2034], ["N", "8f", 0.1517, 0.1509, 0.4087], ["N", "8f", 0.17, 0.2058, 0.3522], ["Cl", "4c", 0.25, 0.25, 0], ["Cl", "4e", 0, 0.1721, 0.25]], "relaxed_in": "r²SCAN+rVV10", "starting_structure": "a measured one from the Crystallography Open Database"}, "values": {"electron_mass_mₑ": 6.9, "electron_masses_by_direction_mₑ": {"along b": 3.7, "at 5° from c": 7.3, "at 5° from the normal to the bc plane": 32}, "electron_density_of_states_mass_mₑ": 6.3, "effective_density_of_conduction_states_at_300_K_per_cm3": 4e+20, "conduction_bottom_at": "near k = (0, 0.48, 0)", "distance_to_the_next_conduction_band_eV": 0.0, "hole_mass_mₑ": "over 50", "hole_masses_by_direction_mₑ": {"along b": "over 50", "at 15° from the normal to the bc plane": "over 50", "at 15° from c": "over 50"}, "hole_density_of_states_mass_mₑ": 24, "effective_density_of_valence_states_at_300_K_per_cm3": 3e+21, "valence_top_at": "zone-boundary point k = (1, 0, 0)", "distance_to_the_next_valence_band_eV": 0.0}, "ground_state": {"method": "r²SCAN+rVV10", "program": "dft", "energy_above_hull_meV_per_atom": 307, "magnetic_order": "none"}, "notes_on_the_results": {"notes": ["The valence band comes within 0.02 eV of its top at a point near k = (0, 0.48, 0) too.", "Holes, whose edge lies at the zone-boundary point k = (1, 0, 0): 58 mₑ along b, 63 at 15° from the normal to the bc plane and 440 at 15° from c, with a harmonic mean of 85. Their band comes within 0.02 eV of that edge at a point near k = (0, 0.48, 0), where the gap counts as direct. Their density-of-states mass, with all bands and valleys, is 24.3 mₑ. At the edge's own wavevector, the next band lies 0.04 eV lower. Among the states within 0.1 eV of the edge, that vertical distance falls to zero.", "HSE06 puts the conduction bottom at zone-boundary point k = (0.5, 0.5, 0), so the electrons' masses may differ from these.", "HSE06 puts the valence top at Γ, so the holes' masses may differ from these.", "The interpolation failed our checks on a uniform k-mesh of 81 points, so these masses are from one of 180, with any finer points near the band edges.", "The remaining notes are on the crystal's structure and ground state.", "Its volume ends 7% smaller than in the measured structure from which it began. The calculation leaves out thermal and zero-point expansion."], "on_the_method": {"known_error": "We have no test on crystals of molecules or on bands as narrow as its electrons' and holes', whose masses depend strongly on the functional, and whose real carriers often hop as small polarons."}}, "run_times": {"this_property": ["r²SCAN+rVV10 single point with band energies, 12 runs (80 atoms, 15 k-points): from 10 s (bands at 1 k-point) to 2.2 min (bands at 320 k-points) on 16 vCPUs (Intel Xeon), summing to 12 min.", "BoltzTraP2, band interpolation and Boltzmann transport, 2 runs (80 atoms, 14 bands): 5 s (95 irreducible k-points) and 7 s (418 irreducible k-points) on 4 vCPUs (AMD EPYC).", "Together these used 3.2 vCPU-hours."]}}